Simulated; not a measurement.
{"formula": "ScRuPtAl", "space_group": "Pmmm", "property": "electric field gradients and quadrupole couplings", "method": {"name": "r²SCAN", "program": "dft", "known_error": "These runs use's own PAW data, which differ from the ground state's."}, "notes": ["The gradients are for atoms at rest. Vzz is the tensor's principal value of largest size. A coupling is the size of eQVzz/h, for the isotope's tabulated quadrupole moment Q (Stone, IAEA, INDC(NDS)-0833, 2021).", "Spin–orbit coupling is left out, which can move the gradients at and beside Pt. In our tests it moved some heavy elements' by next to nothing, and Bi's in Bi₂Se₃ by over half.", "We haven't compared a gradient at Pt with measurement, so the known error doesn't cover it."], "caution": "Some of these results are doubtful; see the notes after them.", "structure": {"cell": {"a": 3.264, "b": 4.271, "c": 4.349}, "sites": [["Sc", "1a", 0, 0, 0], ["Ru", "1f", 0.5, 0.5, 0], ["Pt", "1d", 0.5, 0, 0.5], ["Al", "1g", 0, 0.5, 0.5]], "relaxed_in": "r²SCAN", "starting_structure": "a calculated one from the Alexandria database"}, "values": {"sites": {"Sc": {"Vzz_1e21_V_per_m2": 0.84, "asymmetry": 0.47, "isotope": "45Sc", "quadrupole_coupling_size_MHz": 4.46, "highest_NQR_line_MHz": 0.933}, "Ru": {"Vzz_1e21_V_per_m2": 5.22, "asymmetry": 0.88, "isotope": "101Ru", "quadrupole_coupling_size_MHz": 58.1, "highest_NQR_line_MHz": 15.7}, "Pt": {"Vzz_1e21_V_per_m2": 24.1, "asymmetry": 0.23, "Vzz_axis": "along a"}, "Al": {"Vzz_1e21_V_per_m2": -1.48, "asymmetry": 0.47, "isotope": "27Al", "quadrupole_coupling_size_MHz": 5.24, "highest_NQR_line_MHz": 1.51}}}, "ground_state": {"method": "r²SCAN", "program": "dft", "energy_above_hull_meV_per_atom": 17, "magnetic_order": "none"}, "notes_on_the_results": {"notes": ["By Löwdin's projections in the DFT code, Pt's d orbitals hold 8.99 electrons, and dxy + dx²−y² − (dxz + dyz)/2 − dz² is −0.06, with z along the axis of Vzz. These counts move charge from anions to cations, so they compare only between sites with like neighbours, and to about 0.03 electron. A positive imbalance makes Vzz more positive, but uneven p orbitals, which aren't counted, often outweigh it.", "The gradient at Pt is what is left of large parts that cancel.", "At Sc, Ru and Al, a coarser mesh of k-points may change the gradient by up to a quarter, or by 0.04 × 10²¹ V/m² where it is small.", "Where the asymmetry is near 1, Vzz's sign and axis say little."]}, "run_times": {"this_property": ["r²SCAN single point with electric field gradients (4 atoms, 16,416 k-points): 2.5 min on 4 vCPUs (Intel Xeon).", "r²SCAN single point with electric field gradients on a coarser k-mesh as a check (4 atoms, 6,552 k-points): 31 s on 4 vCPUs (Intel Xeon).", "r²SCAN single point (4 atoms, 3,388 k-points): 26 s on 4 vCPUs (AMD EPYC).", "Together these used 14 vCPU-minutes."]}}